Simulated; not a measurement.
{"formula": "CuAl3P2Se2", "space_group": "P-4m2", "property": "spin–orbit splittings at the band edges", "method": {"name": "r²SCAN with spin–orbit coupling", "program": "dft", "known_error": "In our tests on 11 semiconductors with no atom heavier than tellurium, r²SCAN's split-off energies were typically 5% under the measured ones (in Carrier and Wei, arXiv:cond-mat/0403409), while its gaps are usually too narrow, and its spin splittings have had only one test against measurement (Sakano et al., arXiv:1205.3005)."}, "notes": ["The bands, and so the gap, were made self-consistent with spin–orbit coupling, with no atom moved.", "The remaining notes are on the crystal's structure and ground state.", "r²SCAN puts Cu's and Ag's filled d levels too high, so such a compound's gap is typically 0.6 to 1.1 eV too narrow, and can close."], "structure": {"cell": {"a": 3.89, "c": 11.131}, "sites": [["Cu", "1a", 0, 0, 0], ["Al", "1d", 0, 0, 0.5], ["Al", "2f", 0.5, 0.5, 0.2558], ["P", "2g", 0, 0.5, 0.3773], ["Se", "2g", 0, 0.5, 0.8729]], "relaxed_in": "r²SCAN", "starting_structure": "a calculated one, made by putting other elements into a structure from the Materials Project or the Crystallography Open Database and relaxing it with the learned potential PET-OMat"}, "values": {"r²SCAN_gap_without_the_coupling_eV": 1.2, "r²SCAN_gap_with_the_coupling_eV": 1.19, "valence_top_at": "Γ", "conduction_bottom_at": "Z", "valence_spin_splitting_meV": 1, "valence_spin_splitting_coefficient_α_eV_Å": 0.08, "conduction_spin_splitting_meV": 0, "conduction_spin_splitting_coefficient_α_eV_Å": "under 0.05"}, "ground_state": {"method": "r²SCAN", "program": "dft", "energy_above_hull_meV_per_atom": 6, "magnetic_order": "none"}, "notes_on_the_results": {"notes": ["Without the coupling, neither edge is a threefold level that lies clear of the other bands, so no split-off energy is given.", "Spins at the valence edge: the band's two branches lie within 1 meV of each other. Near Γ they part by 2αk, with a linear coefficient α of 0.08 eV Å across [0 0 1] and next to nothing along it. The two branches carry next to no spin.", "Spins at the conduction edge: the band's two branches lie within 1 meV of each other. Near Z they have no splitting that is linear in k, or one with a coefficient under 0.05 eV Å."]}, "run_times": {"this_property": ["r²SCAN+SOC single point with band energies (8 atoms, 50 k-points, with a search for the band edges): 64 s on 16 vCPUs (AMD EPYC)."]}}